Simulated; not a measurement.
{"formula": "BiAlCl6", "space_group": "P2_1/c", "property": "orbital make-up of the electronic states", "method": {"name": "r²SCAN+rVV10, with Löwdin's projections of the states", "program": "our DFT code", "known_error": "In our tests on 61 crystals, our DFT code and VASP agreed within 0.05 eV on a centre and 1 point on a share nine times in ten, but another choice of orbitals often changes a share by 10 to 60% of itself, and typically moves a centre by 0.1 eV, or by 0.3 for an early metal's d and 0.7 for a metal's p."}, "notes": ["Our DFT code projects the states on free atoms' orbitals, made orthogonal by Löwdin's method, and our own script averages over energy, so counts and shares are approximate.", "A shell's centre is the mean energy of the middle 80% of its filled states, over all its element's atoms, and its marks are the means around their 10% and 90% points. Its count includes its share of the bonds, so a formally empty shell has one too.", "Energies are from the valence-band top, and states are counted down to −17 eV. A shell may have gaps between its marks, so its centre is a mean and needn't be a level. Weight in a distant band can pull a mark far out, and the centre too.", "The shares of the highest filled and the lowest empty state are means over any states that are degenerate with them. Those within 0.3 eV can differ, since a flatter band nearby can outweigh that state.", "The rest of the states lies in shells that aren't named, such as most elements' outer s, or in no orbital, as between the atoms.", "These states are calculated without spin–orbit coupling, which would split Bi 6p.", "The remaining notes are on the crystal's structure and ground state.", "Without spin–orbit coupling, the gap in r²SCAN+rVV10 of a compound of Pb, Bi or Po can be far wider than the real one, as it is in PbTe and Bi₂Te₃.", "With spin–orbit coupling a gap in r²SCAN+rVV10 is usually too narrow, so it needn't be nearer the real one than the gap without."], "values": {"filled_shells": {"Bi 6s": {"electrons_per_atom": 2.0, "centre_eV": -8.46, "lower_mark_eV": -12.5, "upper_mark_eV": -2.0}, "Bi 6p": {"electrons_per_atom": 1.8, "centre_eV": null, "lower_mark_eV": null, "upper_mark_eV": -1.2}, "Al 3p": {"electrons_per_atom": 1.5, "centre_eV": null, "lower_mark_eV": null, "upper_mark_eV": -1.8}, "Cl 3p": {"electrons_per_atom": 5.4, "centre_eV": -1.33, "lower_mark_eV": -3.3, "upper_mark_eV": -0.2}}, "shares_within_0.3_eV_of_the_valence_band_top_percent": {"Cl 3p": 95, "Bi 6s": 3, "Bi 6p": 1, "the rest": 1}, "shares_within_0.3_eV_of_the_conduction_band_bottom_percent": {"Bi 6p": 68, "Cl 3p": 21, "Al 3p": 1, "the rest": 9}, "shares_of_the_highest_filled_state_percent": {"Cl 3p": 91, "Bi 6s": 6, "Bi 6p": 2, "the rest": 1}, "shares_of_the_lowest_empty_state_percent": {"Bi 6p": 69, "Cl 3p": 20, "Al 3p": 2, "the rest": 9}}, "structure": {"cell": {"a": 7.638, "b": 11.821, "c": 10.083, "beta": 93.3}, "sites": [["Bi", "4e", 0.1896, 0.0375, 0.1518], ["Al", "4e", 0.5014, 0.2296, 0.7769], ["Cl", "4e", 0.0171, 0.571, 0.178], ["Cl", "4e", 0.009, 0.6379, 0.5432], ["Cl", "4e", 0.2539, 0.2109, 0.6665], ["Cl", "4e", 0.2814, 0.6632, 0.8261], ["Cl", "4e", 0.4799, 0.5938, 0.1752], ["Cl", "4e", 0.506, 0.1304, 0.9555]], "relaxed_in": "r²SCAN+rVV10", "starting_structure": "a measured one from the Crystallography Open Database"}, "ground_state": {"method": "r²SCAN+rVV10", "program": "our DFT code", "energy_above_hull_meV_per_atom": 12, "magnetic_order": "none"}, "notes_on_the_results": {"notes": ["Part of Bi 6p lies far down, among the s bands, which pull its lower mark down to −13.6 eV, and can pull its centre too, which comes out at −3.72 eV, so neither is given as a value.", "Part of Al 3p lies far down, among the s bands, which pull its lower mark down to −14.0 eV, and can pull its centre too, which comes out at −7.51 eV, so neither is given as a value."]}, "run_times": {"this_property": ["Our DFT code, r²SCAN+rVV10 single point with density of states (32 atoms, 36 k-points, 240-point k-mesh for the density of states): 1.9 min on 16 vCPUs (AMD EPYC)."]}}